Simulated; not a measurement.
{"formula": "Ag2BiScS4", "space_group": "P2/m", "property": "infrared spectrum", "method": {"name": "r²SCAN, from the harmonic vibrations at Γ and the Born charges", "program": "dft", "known_error": "In our tests of r²SCAN on 200 measured infrared and Raman lines of 41 crystals, half of the frequencies were within 1.6% and nine in ten within 7%, soft ones worst, but no intensity was compared with a measurement."}, "notes": ["By symmetry, the optical modes are 4Ag + 2Bg, seen in Raman spectra alone; and 5Au + 10Bu, seen in infrared spectra alone.", "Only a few kinds of bond are examined in naming a mode's motion, so it may also stretch others.", "The lines are at their harmonic, transverse frequencies. Stability away from Γ wasn't calculated. Intensities are areas, averaged over directions and for a mole of the formula as it's written. A relative one has the largest as 100, and is null where symmetry forbids the line. Brackets give the direction of the field that is absorbed. Only the main shares of the kinetic energy are given.", "The values leave out spin–orbit coupling.", "The remaining notes are on the crystal's structure and ground state.", "r²SCAN puts Cu's and Ag's filled d levels too high, so such a compound's gap is typically 0.6 to 1.1 eV too narrow, and can close.", "With spin–orbit coupling a gap in r²SCAN is usually too narrow, so it needn't be nearer the real one than the gap without."], "values": {"infrared_active_lines": 15, "strongest_line_cm-1": 157, "its_intensity_km_per_mol": 1703, "total_intensity_km_per_mol": 5302, "highest_polar_longitudinal_frequency_cm-1": 296, "lines": [{"frequency_cm-1": 24, "symmetry": "Bu (⊥ b)", "relative_intensity": 4, "raman_active": false, "kinetic_energy": "Ag 66%"}, {"frequency_cm-1": 33, "symmetry": "Au (∥ b)", "relative_intensity": 2, "raman_active": false, "kinetic_energy": "Ag 87%"}, {"frequency_cm-1": 42, "symmetry": "Bu (⊥ b)", "relative_intensity": 3, "raman_active": false, "kinetic_energy": "Ag 88%"}, {"frequency_cm-1": 54, "symmetry": "Bu (⊥ b)", "relative_intensity": 4, "raman_active": false, "kinetic_energy": "Ag 80%"}, {"frequency_cm-1": 67, "symmetry": "Bu (⊥ b)", "relative_intensity": 5, "raman_active": false, "kinetic_energy": "Sc 33%, S 27%, Bi 25%"}, {"frequency_cm-1": 70, "symmetry": "Au (∥ b)", "relative_intensity": 0, "raman_active": false, "kinetic_energy": "Ag 68%, Bi 26%"}, {"frequency_cm-1": 75, "symmetry": "Au (∥ b)", "relative_intensity": 11, "raman_active": false, "kinetic_energy": "Sc 35%, S 35%, Bi 28%"}, {"frequency_cm-1": 92, "symmetry": "Bu (⊥ b)", "relative_intensity": 8, "raman_active": false, "kinetic_energy": "Ag 63%, Bi 25%"}, {"frequency_cm-1": 124, "symmetry": "Bu (⊥ b)", "relative_intensity": 67, "raman_active": false, "kinetic_energy": "S 52%, Bi 36%"}, {"frequency_cm-1": 154, "symmetry": "Bg", "relative_intensity": null, "raman_active": true, "kinetic_energy": "S 100%", "motion": "stretches Ag–S and Sc–S"}, {"frequency_cm-1": 157, "symmetry": "Au (∥ b)", "relative_intensity": 100, "raman_active": false, "kinetic_energy": "Sc 54%, S 44%", "motion": "stretches Sc–S"}, {"frequency_cm-1": 172, "symmetry": "Ag", "relative_intensity": null, "raman_active": true, "kinetic_energy": "S 100%", "motion": "stretches Ag–S and Sc–S"}, {"frequency_cm-1": 174, "symmetry": "Bu (⊥ b)", "relative_intensity": 44, "raman_active": false, "kinetic_energy": "S 61%, Sc 36%"}, {"frequency_cm-1": 179, "symmetry": "Au (∥ b)", "relative_intensity": 9, "raman_active": false, "kinetic_energy": "S 92%", "motion": "stretches Ag–S"}, {"frequency_cm-1": 209, "symmetry": "Bu (⊥ b)", "relative_intensity": 3, "raman_active": false, "kinetic_energy": "S 84%", "motion": "stretches Ag–S"}, {"frequency_cm-1": 218, "symmetry": "Ag", "relative_intensity": null, "raman_active": true, "kinetic_energy": "S 100%", "motion": "stretches Ag–S"}, {"frequency_cm-1": 221, "symmetry": "Bg", "relative_intensity": null, "raman_active": true, "kinetic_energy": "S 100%", "motion": "stretches Ag–S"}, {"frequency_cm-1": 246, "symmetry": "Bu (⊥ b)", "relative_intensity": 23, "raman_active": false, "kinetic_energy": "S 50%, Sc 40%", "motion": "stretches Sc–S"}, {"frequency_cm-1": 254, "symmetry": "Bu (⊥ b)", "relative_intensity": 28, "raman_active": false, "kinetic_energy": "Sc 51%, S 43%", "motion": "stretches Sc–S"}, {"frequency_cm-1": 267, "symmetry": "Ag", "relative_intensity": null, "raman_active": true, "kinetic_energy": "S 100%", "motion": "stretches Ag–S"}, {"frequency_cm-1": 275, "symmetry": "Ag", "relative_intensity": null, "raman_active": true, "kinetic_energy": "S 100%", "motion": "stretches Ag–S"}]}, "structure": {"cell": {"a": 6.721, "b": 3.889, "c": 6.847, "beta": 110.7}, "sites": [["Ag", "1a", 0, 0, 0], ["Ag", "1f", 0, 0.5, 0.5], ["Bi", "1e", 0.5, 0.5, 0], ["Sc", "1g", 0.5, 0, 0.5], ["S", "2m", 0.2563, 0, 0.7275], ["S", "2n", 0.2668, 0.5, 0.2661]], "relaxed_in": "r²SCAN", "starting_structure": "a calculated one from the Alexandria database"}, "ground_state": {"method": "r²SCAN", "program": "dft", "energy_above_hull_meV_per_atom": 39, "magnetic_order": "none"}, "notes_on_the_results": {"notes": ["The Born charges, as means over directions and each element's atoms, are 1.63 for Ag, 5.25 for Bi, 3.90 for Sc and −3.10 for S. A line's dipole needn't follow from the mean Born charges, since their principal values run from 1.29 to 1.97 for Ag, from 3.18 to 6.42 for Bi, from 2.26 to 4.91 for Sc and from −3.67 to −2.18 for S."]}, "run_times": {"this_property": ["r²SCAN DFPT Γ-point phonons, permittivity and Born charges with their ground state (8 atoms, 96 k-points, 432-point k-mesh for the density and further k-points of its own for the field's response): 2.3 min on 16 vCPUs (Intel Xeon).", "r²SCAN DFPT Γ-point phonons with their ground state (8 atoms, 336 k-points): 72 s on 16 vCPUs (Intel Xeon).", "Together these used 56 vCPU-minutes."]}}